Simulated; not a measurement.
{"formula": "RbSrTaSe4", "space_group": "P2_1/m", "property": "Bader charges", "method": {"name": "r²SCAN+rVV10, with Bader's analysis of the density", "program": "our DFT code", "known_error": "In our tests on over 100 crystals, our DFT code's and VASP's mean charges of an element differed by 0.01 e in the median, and by about 0.3 e at most, in perchlorates, where our DFT code's match a calculation with all the electrons."}, "notes": ["A Bader charge is not an oxidation state: in a salt it's usually smaller, and in an alloy it also counts how the atoms share the space.", "Our own script averages the atoms' charges, and gives any maximum of the density on a bond between two like atoms of a non-metal or metalloid to those atoms.", "The values leave out spin–orbit coupling.", "The remaining notes are on the crystal's structure and ground state.", "The gap in r²SCAN+rVV10 is typically 20 to 30% too narrow, by our tests."], "structure": {"cell": {"a": 7.134, "b": 7.167, "c": 9.328, "beta": 108.17}, "sites": [["Rb", "2e", 0.2258, 0.25, 0.4324], ["Sr", "2e", 0.27, 0.25, 0.951], ["Ta", "2e", 0.7087, 0.25, 0.8125], ["Se", "2e", 0.9026, 0.25, 0.0721], ["Se", "2e", 0.9099, 0.25, 0.6501], ["Se", "4f", 0.4878, 0.5104, 0.7659]], "relaxed_in": "r²SCAN+rVV10", "starting_structure": "a calculated one from the Alexandria database"}, "values": {"mean_charges_e": {"Rb": 0.83, "Sr": 1.54, "Ta": 1.8, "Se": -1.04}, "mean_basin_volumes_Å3": {"Rb": 29.0, "Sr": 20.0, "Ta": 15.8, "Se": 40.3}}, "ground_state": {"method": "r²SCAN+rVV10", "program": "our DFT code", "energy_above_hull_meV_per_atom": 3, "magnetic_order": "none"}, "run_times": {"this_property": ["Our DFT code, r²SCAN+rVV10 single point with Bader charges (14 atoms, 90 k-points): 23 s on 16 vCPUs (Intel Xeon)."]}}